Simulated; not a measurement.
{"formula": "LaCuOS", "space_group": "P4/nmm", "property": "point defect", "of": {"defect": "F on O's site"}, "method": {"name": "r²SCAN supercell at one k-point, searched from several starting structures in PBEsol, corrected for its size, and set against HSE06's band edges", "program": "VASP 6.6.1, with our DFT code for the band edges and the permittivity, and pydefect 0.10.1 for the correction"}, "notes": ["Charges from +1 to −1 were calculated, in a supercell of 64 atoms whose images lie 11.3 Å apart. There, at one mean-value k-point, away from Γ, VASP relaxed ten defect structures with PBEsol, and then, with r²SCAN, the best at each charge that the defect held. A relaxation stops, often at its first step in the second functional, once it is predicted to gain under 4 meV more in the first or 8 meV in the second, and that gain is counted. One that runs out of steps may have up to 50 meV left. The size correction (after Kumagai and Oba) uses a static permittivity of 17 to 23 by axis.", "The remaining notes are on the crystal's structure and ground state.", "r²SCAN puts Cu's and Ag's filled d levels too high, so such a compound's gap is typically 0.6 to 1.1 eV too narrow, and can close."], "caution": "Some of these results are doubtful; see the notes after them.", "structure": {"origin_choice": 2, "cell": {"a": 3.98, "c": 8.536}, "sites": [["La", "2c", 0.25, 0.25, 0.3515], ["Cu", "2a", 0.75, 0.25, 0], ["O", "2b", 0.75, 0.25, 0.5], ["S", "2c", 0.25, 0.25, 0.8419]], "relaxed_in": "r²SCAN", "starting_structure": "a measured one from the Crystallography Open Database"}, "values": {"host_band_gap_eV": 2.89, "stable_charges": [1, 0], "transition_levels": [{"charges": "+1/0", "above_valence_band_eV": 2.87, "below_conduction_band_eV": 0.02, "kind": "shallow donor"}], "formation_energy_with_fermi_level_at_valence_band_top_eV": {"+1": -0.75, "0": 2.13}, "formation_energy_with_fermi_level_in_mid_gap_eV": 0.7, "growth_for_these_energies": {"favours_the_defect": "most", "chemical_potentials_from_elements_at_0_K_eV": {"F": -4.16, "O": -2.86}, "in_equilibrium_with": ["elemental Cu", "solid LaSF from the Materials Project"]}}, "ground_state": {"method": "r²SCAN", "program": "our DFT code", "energy_above_hull_meV_per_atom": 0, "magnetic_order": "none"}, "notes_on_the_results": {"notes": ["Aligned by the mean electrostatic potential, HSE06's valence-band top lies 0.67 eV below r²SCAN's, and its conduction-band bottom 0.27 eV above r²SCAN's, whose gap is 1.96 eV with the supercell's settings. Unless it is said below, a deep level stays put while those edges move, so its depth changes by that edge's shift.", "The level (+1/0) is shallow: no deeper state of its electron was found by a search that began in PBEsol, and a hydrogen-like model with a calculated band mass of 0.62 free-electron masses binds it by roughly 0.02 eV.", "At a charge of +1, it has 4 La at 2.48 Å and 4 O at 2.76 Å, where O had 4 La at 2.36 Å and 4 O at 2.81 Å.", "Much of the conduction-band bottom lies on La, whose 4f levels r²SCAN misplaces, so the defect's levels are less sure than usual. At a charge of −1 the extra electrons spread widely from each of the search's usual starting structures that settled in PBEsol, whose conduction band lies too low. So four distorted starting structures were relaxed again at a k-point where that band lies 0.33 eV higher. None gave a settled structure with those electrons localised in the gap. A DX centre isn't ruled out.", "F₂ and O₂ are taken as no richer than at 1000 K and 1 bar, and all else is at 0 K. With the Fermi level less than 0.75 eV above the valence-band top its energy is below zero, so it would form until it had pushed the Fermi level back.", "Only the nearest neighbours are listed, so longer bonds may be left out. HSE06 often makes so wide a gap too narrow, by a few tenths of an eV or, in the widest, by over 2 eV, so levels may lie further from one edge or both than is given, and one just inside the true gap may be missed. The edges' error also passes into the formation energies of charged states, and of those with a shallow or localised carrier."], "on_the_method": {"known_error": "Twenty donors' levels were 0.15 eV from measured ones on average, but the seven deeper than 0.1 eV were 0.4 off and the worst 1.4; formation energies were 0.5 eV off for Schottky and Frenkel pairs, nearly all in halides, and a like calculation of neutral oxygen vacancies was 0.8 eV off."}}, "run_times": {"this_property": ["Our DFT code, r²SCAN single point (8 atoms, 64 k-points): 6 s on 4 vCPUs (AMD EPYC).", "Our DFT code, HSE06 single point (8 atoms, 64 k-points): 16 s on 16 vCPUs (AMD EPYC).", "Our DFT code, r²SCAN single point with band energies (8 atoms, 128 k-points, bands at 4 k-points): 6 s on 4 vCPUs (AMD EPYC).", "Our DFT code, r²SCAN DFPT Γ-point phonons, permittivity and Born charges with their ground state (8 atoms, 100 k-points, further k-points of its own for the field's response): 33 s on 16 vCPUs (AMD EPYC).", "pydefect, finite-size charge corrections, 9 runs: 3 s each on 4 vCPUs (AMD EPYC), summing to 27 s.", "Its runs, timed or not, include those on the perfect crystal, and any on an element, but not those behind its hull of competing phases."]}}